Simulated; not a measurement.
{"formula": "Tl2SnAs2S6", "space_group": "P-3", "property": "large polarons", "method": {"name": "r²SCAN+rVV10, by Fröhlich's model and Feynman's solution of it, from the band masses, the Born charges and the vibrations at Γ, with the response to a field in r²SCAN", "program": "dft", "known_error": "In our tests on six simple semiconductors and halides, the electrons' coupling lay within 20% of the value that follows from measurements in five (listed by Devreese, arXiv:cond-mat/0004497) and was half of it in CuCl (whose measured phonon we took from memory), and holes, edges of d or f bands and compounds of Pb, Bi or Po weren't tested."}, "notes": ["Spin–orbit coupling is left out. Where an edge is made of the levels of Tl or Sn or As, other than s levels, it can change that carrier's mass severalfold, and the other values change with the mass.", "Masses are in electron masses, at the polar phonons' energy from each band edge, and α is the Fröhlich coupling. The model leaves out short-range forces, which can trap a carrier whatever its α.", "Here k is in the reciprocal vectors of the cell that is given.", "The remaining notes are on the crystal's structure and ground state.", "The gap in r²SCAN+rVV10 is typically 20 to 30% too narrow, by our tests."], "caution": "Some of these results are doubtful; see the notes after them.", "structure": {"cell": {"a": 6.685, "c": 7.155}, "sites": [["Tl", "2d", "1/3", "2/3", 0.3831], ["Sn", "1a", 0, 0, 0], ["As", "2d", "1/3", "2/3", 0.9253], ["S", "6g", 0.1203, 0.3347, 0.7679]], "relaxed_in": "r²SCAN+rVV10", "starting_structure": "a measured one from the Crystallography Open Database"}, "values": {"electron_frohlich_coupling": 1.19, "electron_polaron_binding_meV": 24, "electron_polaron_mass_m_e": 0.46, "hole_frohlich_coupling": 2.19, "hole_polaron_binding_meV": 45, "hole_polaron_mass_m_e": 2.1, "mean_longitudinal_polar_phonon_meV": 20}, "ground_state": {"method": "r²SCAN+rVV10", "program": "dft", "energy_above_hull_meV_per_atom": 0, "magnetic_order": "none"}, "notes_on_the_results": {"notes": ["ε∞ is 7.73 and ε₀ is 17.0, and 1/ε∞ − 1/ε₀, as a mean over directions, is 0.0702. The longitudinal polar modes that screen most lie between 6 and 44 meV. One mean stands for them only roughly.", "Electrons, at A: the conductivity mass is 0.37, and α uses ⟨√m⟩² = 0.38. Summed over the polar modes, α is 1.19, and with a mean phonon of 20 meV the length √(ħ/2mω) is 22.5 Å. The polaron is bound by 24.2 meV, and its mass is 0.46.", "Holes, at a point near k = (0.17, 0, 0.33): the conductivity mass is 1.3, and α uses ⟨√m⟩² = 1.3. Summed over the polar modes, α is 2.19, and with a mean phonon of 20 meV the length √(ħ/2mω) is 12.2 Å. The polaron is bound by 45.3 meV, and its mass is 2.1. With the band's anisotropy, the coupling adds to the polaron's mass, to first order, as α = 2.60 would in a round band. By direction and band, the masses run from about 0.54 to 2.6 or more, so one mass stands for them only roughly. Another valley at a point near k = (0.32, 0.33, 0.04), 0.06 eV further from the gap, is left out.", "Each band within 0.12 eV of an edge is calculated out to 0.4 Å⁻¹ from it, and interpolated smoothly between the calculated directions. The conductivity mass is from the carriers' mean squared speed in those bands, by Boltzmann's weights. Their kT is set to two fifths of the phonons' energy, so that a parabolic band's current would be carried at that energy.", "For the coupling and the range of masses, a band is taken as a parabola in each direction, which understates α and the polaron's mass where it flattens further out. Where it doesn't reach the phonons' energy, the parabola is fitted where it comes nearest to that, and is rough. In the coupling, a split-off band counts by its Boltzmann factor at 300 K, or is left out if it's over 0.04 eV away and flat in some direction. A polaron's mass is the conductivity mass times the factor that Feynman's whole solution gives for the ellipsoid that best fits its band.", "With so narrow a calculated gap, ε∞ and a light band's mass can be far off, and the polarons' values with them."]}, "run_times": {"this_property": ["r²SCAN+rVV10 finite-difference Γ-point phonons with their ground state (11 atoms, 96 k-points): 72 s on 16 vCPUs (AMD EPYC).", "r²SCAN DFPT permittivity and Born charges with their ground state (11 atoms, 96 k-points, further k-points of its own for the field's response): 35 s on 16 vCPUs (AMD EPYC).", "r²SCAN+rVV10 single point with band energies, 2 runs (11 atoms, 4×4×4 k-mesh): 8 s (bands at 77 k-points) and 16 s (bands at 393 k-points) on 16 vCPUs (AMD EPYC).", "r²SCAN+rVV10 single point with band energies, 4 runs (11 atoms, 4×4×4 k-mesh): from 9 s (bands at 1 k-point) to 12 s (bands at 7 k-points) on 4 vCPUs (AMD EPYC), summing to 43 s.", "r²SCAN+rVV10 single point with band energies (11 atoms, 4×4×4 k-mesh, bands at 15 k-points): 26 s on 4 vCPUs (Intel Xeon).", "Together these used 40 vCPU-minutes."]}}